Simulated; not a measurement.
{"formula": "SrAl2", "space_group": "Fd-3m", "property": "surface energy and work function", "of": {"face": "(1 0 0)", "termination": "half a plane of Al, with Sr at 1.03 Å beneath it as cut"}, "method": {"name": "r²SCAN on a slab", "program": "dft", "known_error": "In our r²SCAN tests, work functions were 0.2 eV too low on average and up to 0.7 (37 faces of 16 crystals), and five elements' mean surface energies within 21% of measurement; compounds' are untested."}, "notes": ["The surface stress is rough: in our test on one face of a metal, it went from 0.8 to 1.9 N/m with the mesh and the thickness.", "The cut leaves half of one plane on each side, and a face that ends in a whole plane can have very different values.", "The cut breaks 29.3 Sr–Al (3.43 Å), 11.7 Al–Al (2.92 Å) and 5.9 Sr–Sr (3.58 Å) bonds per nm², for the two new faces together.", "The slab is bare and stoichiometric. A learned potential (PET-OMat) chose its cut and starting positions, from which r²SCAN relaxed it. A reconstruction may have been missed, and no other thickness was tried.", "The remaining notes are on the crystal's structure and ground state.", "A real form can lie above another if it is made at high pressure or temperature. DFT can also misrank two forms, as r²SCAN puts rutile above anatase, and hcp Co above bcc."], "caution": "The crystal's structure or ground state is in some doubt; see the notes after the results.", "values": {"surface_energy_J_per_m2": 0.84, "work_function_eV": 2.87, "tensile_surface_stress_averaged_over_directions_N_per_m": 0.7, "outer_atoms_move_out_from_slab_middle_A": {"Al": -0.36}}, "structure": {"origin_choice": 2, "cell": {"a": 8.262}, "sites": [["Sr", "8a", 0.125, 0.125, 0.125], ["Al", "16d", 0.5, 0.5, 0.5]], "relaxed_in": "r²SCAN", "starting_structure": "a calculated one from the Materials Project", "slab": {"atoms": 48, "thickness_A": 16.5, "surface_cell": {"a": 5.84, "b": 11.68, "gamma": 90.0}}}, "ground_state": {"method": "r²SCAN", "program": "dft", "energy_above_hull_meV_per_atom": 16, "magnetic_order": "none"}, "notes_on_the_results": {"notes": ["Another cut of this face gives 0.92 J/m², as the mean of its two sides.", "Another cut of this face gives 0.92 J/m².", "The remaining notes are on the crystal's structure and ground state.", "The crystal lies 16 meV per atom above another structure of this formula, one from the Materials Project in space group Imma."]}, "run_times": {"this_property": ["The learned potential PET-OMat, first guess at the structure, which DFT may not use (6 atoms): 11 s on 4 vCPUs (AMD EPYC).", "The learned potential PET-OMat, screening and relaxations of candidate slabs, 4 runs (at most 112 atoms): from 38 s (1 face) to 3.0 min (7 faces) on 16 vCPUs (AMD EPYC), summing to 5.5 min.", "r²SCAN relaxation in a fixed cell, 7 runs (cell with vacuum): from 13 s (18 atoms, 49 k-points, 4 steps) to 63 s (48 atoms, 28 k-points, 5 steps) on 16 vCPUs (AMD EPYC), summing to 4.1 min.", "r²SCAN single point, 10 runs: from 12 s (18 atoms, 100 k-points, cell with vacuum) to 54 s (48 atoms, 50 k-points, cell with vacuum) on 16 vCPUs (AMD EPYC), summing to 5.1 min.", "r²SCAN single point, 3 runs (6 atoms): from 27 s (1,400 k-points) to 47 s (1,610 k-points) on 4 vCPUs (AMD EPYC), summing to 1.7 min.", "Together these used 4.0 vCPU-hours.", "These runs were for 7 cuts of its faces together."]}}